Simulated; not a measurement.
{"subject": "A step of wet etching: the Sc–N bond of Sc(OH)F(H₂O)–NHSc(OH)₂(H₂O), attacked in water by H₃O⁺ (hydrolysis), with 3 further water molecules", "context": "The cluster is a free molecule that stands for one site of ScN, with no lattice to hold it. A metal starts with at most four neighbours here, fewer than it has in many solids, and so may react far more easily than its film. Its levels include its uptake of water, which is taken to be fast, so they aren't like for like with a nonmetal's. It can take up only the case's own few waters, which it shares with any second metal, so it may still have too few. The etchant is met in acid baths. Clusters and etchants are crossed systematically, so this needn't be a workable etch, and one step's rate isn't a film's etch rate.", "cluster_smiles": "[OH][Sc]([OH])(<-[OH2])[NH:2][Sc:1]([OH])(<-[OH2])[F]", "etchant_smiles": "[OH3+:3]", "numbered_atoms": "1 is the centre, 2 leaves it, and 3 or an atom like it attacks. Protons on N, O, S and halogens are free to move, so the names are of the starting forms.", "total_charge": 1, "method": {"search": "A learned potential (OrbMol-v2), with a correction for the solvent that we fitted to DFT, searched at random for the complexes, intermediates and saddles, with protons passing directly or by way of the other molecules. It kept only paths on which the named etchant breaks the named bond, though a water may bind the centre too, and which leave the cluster's other bonds whole. So an attack by another of the molecules, on another bond or on a capping group may be faster. It also left out structures with a further bridge to a metal, which can be much lower. Most of that search ran on a quicker network that we taught to copy the potential, which then refined the lowest. A second search tried more of the waters on each metal, and other ways of sharing them and their protons, at the minima and saddles of the likelier paths, and a third did so again at those that then seemed to decide the barrier. DFT converged those that seemed clearly lower, and ωB97M-V chose among them. B3LYP-D4 binds each of a metal's ligands about 10 kJ/mol more weakly than ωB97M-V. That, and its liking for H₃O⁺, were then allowed for in choosing those forms, the paths and the side wells. All structures are closed shells, so no path by way of radicals, or of the solid's own electrons and holes, was searched.", "structures_and_vibrations": "B3LYP-D4 in PySCF, in a C-PCM continuum of water with SMD's radii (but at least 2 Å for metals), then converged the lowest candidates, followed each saddle downhill to both its ends by relaxations in short steps, and gave the vibrations, by differences of its forces. Its basis is def2-SVP on H to F, and def2-TZVP on heavier atoms without the main groups' f functions, with diffuse functions on N, chalcogens and halogens. Every structure, vibration and energy here is from DFT or beyond. ", "energies": "Final energies are single points by PySCF, in the def2-TZVPD basis with density fitting, in SMD's continuum of water at 25 °C, with SMD18's radii for Br and I and at least 2 Å for each metal. Elements past Kr have def2's scalar-relativistic core potentials, and there is no other relativity, no spin–orbit coupling and no counterpoise correction. The second continuum is C-PCM, with 1.2 times the van der Waals radii (1.32 Å for H, and at least 2.4 Å for metals) and no surface tensions. The values in a vacuum are on the same structures. There most ions with two or more negative charges don't bind their last electrons, which only the basis holds in. CCSD(T) is a composite estimate of its basis limit in a vacuum, with ωB97M-V's solvation energy added: Hartree–Fock in quadruple zeta, MP2's correlation extrapolated from triple and quadruple zeta (both by PySCF), and Psi4's DLPNO-CCSD(T) less its local MP2 in triple zeta, with its normal cut-offs, but for a tight one on pairs and looser ones on triples. The bases are jun-cc-pV(n+d)Z for H, B to F and Al to Cl, cc-pwCVnZ for the d block, and aug-cc-pwCVnZ less its highest diffuse shell for the heavier p block, with core potentials from Cu on. The d block's outer cores and the heavier p block's d shells are correlated, and other cores are frozen. On 14 small reactions of ours, the local approximation was 0.014 eV (0.6% of their mean size) from canonical CCSD(T) on average, and at most 0.04 eV (3%), and bound every complex a little too weakly.", "charges_and_bond_orders": "Charges, Wiberg's bond orders (both in intrinsic atomic orbitals) and frontier levels are ωB97M-V's in SMD. Atoms are numbered by their lines in that point's own structure, and angles are in degrees.", "free_energies": "A free energy adds to each method's energy the zero-point and thermal terms of a rigid rotor and harmonic oscillator, with Grimme's free-rotor entropy for soft modes, at 1 mol/L. Each state is the lowest arrangement that was found for it, with no symmetry number or entropy of conformers, so values are for one bond. Changes of conformer and of hydrogen bonds, the moves of protons away from an intermediate's centre or within the reactants' and products' complexes, and a metal's uptake of water are all taken to be fast.", "barriers_and_rates": "The barrier is the largest rise in free energy along the path, from the separate reactants, their complex, or any intermediate that is reached before that rise's top. B3LYP-D4, with estimated thermal terms, judges which minima off the path are so reached. But where such a minimum seemed deep enough to raise the barrier, and its way in lay within about 30 kJ/mol of that top, ωB97M-V at 25 °C settles it for all methods. Every method's barrier is along the path that is lowest by ωB97M-V, which needn't be its own lowest. Rates are Eyring's, with no tunnelling or recrossing. The continuum is that of pure water at 25 °C at every temperature, which is a rough stand-in for a hot or concentrated bath, and its own entropy is counted in the energy. Bringing molecules together costs a gas's entropy here, so a barrier from the separate reactants probably grows too fast with temperature, by roughly 15 kJ/mol in 100 K, and these rates give no reliable activation energy."}, "known_errors": "These calculations missed their check against measurements, in every method. On 31 measured rates of molecules in water, ωB97M-V's barriers are 13 kJ/mol (17%) off on average, which is over a hundredfold in rate. It orders 49 of 53 clearly different pairs of molecules' rates rightly, but its differences are about as far off as the measured ones are large. Against 19 etch rates of Si, Ge and their compounds, each taken as one site's barrier, it's 27 kJ/mol (30%) off, and orders only 16 of 21 clear pairs rightly, so it doesn't predict selectivities. Its 22 activation energies are 30 kJ/mol (51%) too low on average. No molecule tested an oxidation, fluoride's attack on Si, or any bond of Si or Ge but Si–O, and nothing tested HfO₂, ZrO₂, a low-k film or any III–V compound but AlN. For metals, ωB97M-V's barriers are 15 kJ/mol (29%) too low on average for eight exchanges on dissolved Al and Ga. Against nine etch rates of metals' oxides they are 44 (54%) too low, and order only 8 of 14 clear pairs rightly. Water's own path also runs in such a bath, so a barrier above water's doesn't mean that this etchant slows the step. In our own tests, three new searches in place of the one, with an earlier and less thorough way of following them up, moved 102 barriers by 4 kJ/mol (6%) on average, 13 of them by over 10, and by at most 26. Converging and vibrating the structures again in a triple-zeta basis on every atom moved 21 smaller cases' barriers by 1.2 kJ/mol (1.4%) on average, and by at most 4. The forces leave out the grid's response. Adding it, on a finer grid, moved 34 structures' free energies by 0.3 kJ/mol on average (0.4% of a typical barrier), and by at most 3.", "separate_reactants": {"about": "The zero of every level is the cluster alone at 1 mol/L, and the etchant together with its waters at 1 mol/L, each in the continuum. The cluster's form has NH₂(Sc)(Sc) and OH(Sc) in place of the named form's NH(Sc)(Sc) and OH₂(Sc), since none was found that is clearly lower by ωB97M-V. Its metal has taken up no more water there, so the other levels include any that it then binds.", "cluster": {"centre": "Sc6", "centre's_charge": 1.5, "centre's_neighbours": [{"atoms": "Sc6–N5", "group": "NH₂(Sc), which leaves", "length_ang": 2.169, "bond_order": 0.47, "charge": -1.04, "hydrogen_bonds_accepted": 0}, {"atoms": "Sc6–O7", "group": "OH", "length_ang": 1.941, "bond_order": 0.81, "charge": -0.92, "hydrogen_bonds_accepted": 0, "angle_from_the_leaving_atom": 107}, {"atoms": "Sc6–O8", "group": "OH", "length_ang": 2.007, "bond_order": 0.61, "charge": -0.88, "hydrogen_bonds_accepted": 1, "angle_from_the_leaving_atom": 104}, {"atoms": "Sc6–F9", "group": "F", "length_ang": 1.923, "bond_order": 0.66, "charge": -0.62, "hydrogen_bonds_accepted": 0, "angle_from_the_leaving_atom": 109}], "highest_filled_eV": -10.675, "lowest_empty_eV": 0.479}, "etchant_with_its_waters": {"molecules": "H₃O⁺ + 3 H₂O", "highest_filled_eV": -12.24, "imaginary_modes_counted_as_real_per_cm": ["30i"]}}, "mechanism": "hydrolysis, in which the metal's uptake of water isn't counted as a step of its own", "lowest_path_found": [{"point": "the reactants' complex", "molecules": "Sc₂H₁₇NO₉F⁺", "free_energy_at_25_C_kJ_per_mol": {"ωB97M-V": -133.2, "PBE0-D3(BJ)": -103.6, "r²SCAN-D4": -120.1, "LC-ωPBE-D3(BJ)": -119.1, "ωB97M-V in C-PCM": -161.0}, "energy_without_thermal_terms_by_ωB97M-V_kJ_per_mol": -205.7, "centre": "Sc6", "centre's_charge": 1.4, "centre's_neighbours": [{"atoms": "Sc6–N5", "group": "NH₂(Sc), which leaves", "length_ang": 2.187, "bond_order": 0.48, "charge": -0.99, "hydrogen_bonds_accepted": 0}, {"atoms": "Sc6–F9", "group": "F", "length_ang": 1.937, "bond_order": 0.65, "charge": -0.62, "hydrogen_bonds_accepted": 0, "angle_from_the_leaving_atom": 100}, {"atoms": "Sc6–O10", "group": "OH₂", "length_ang": 2.191, "bond_order": 0.33, "charge": -0.76, "hydrogen_bonds_accepted": 0, "angle_from_the_leaving_atom": 91}, {"atoms": "Sc6–O11", "group": "OH₂", "length_ang": 2.283, "bond_order": 0.28, "charge": -0.71, "hydrogen_bonds_accepted": 0, "angle_from_the_leaving_atom": 169}, {"atoms": "Sc6–O12", "group": "OH₂", "length_ang": 2.291, "bond_order": 0.27, "charge": -0.71, "hydrogen_bonds_accepted": 0, "angle_from_the_leaving_atom": 89}, {"atoms": "Sc6–O13", "group": "OH", "length_ang": 2.009, "bond_order": 0.64, "charge": -0.87, "hydrogen_bonds_accepted": 1, "angle_from_the_leaving_atom": 93}]}, {"point": "saddle 1", "what": "Between the two ends of its descents, Sc6–N5 breaks and H26 moves from O11 to N5.", "unstable_mode_per_cm": "142i", "that_mode_mostly_changes": ["N5–Sc6", "N5–H26"], "free_energy_at_25_C_kJ_per_mol": {"ωB97M-V": -75.5, "PBE0-D3(BJ)": -53.4, "r²SCAN-D4": -70.3, "LC-ωPBE-D3(BJ)": -64.0, "ωB97M-V in C-PCM": -101.4}, "energy_without_thermal_terms_by_ωB97M-V_kJ_per_mol": -148.7, "centre": "Sc6", "centre's_charge": 1.43, "centre's_neighbours": [{"atoms": "Sc6–N5", "group": "NH₂(Sc), which leaves", "length_ang": 2.881, "bond_order": 0.12, "charge": -1.01, "hydrogen_bonds_accepted": 1}, {"atoms": "Sc6–O8", "group": "OH", "length_ang": 2.014, "bond_order": 0.62, "charge": -0.86, "hydrogen_bonds_accepted": 1, "angle_from_the_leaving_atom": 94}, {"atoms": "Sc6–F9", "group": "F", "length_ang": 1.915, "bond_order": 0.7, "charge": -0.6, "hydrogen_bonds_accepted": 0, "angle_from_the_leaving_atom": 163}, {"atoms": "Sc6–O10", "group": "OH₂", "length_ang": 2.272, "bond_order": 0.27, "charge": -0.71, "hydrogen_bonds_accepted": 0, "angle_from_the_leaving_atom": 79}, {"atoms": "Sc6–O11", "group": "OH₂", "length_ang": 2.228, "bond_order": 0.28, "charge": -0.76, "hydrogen_bonds_accepted": 0, "angle_from_the_leaving_atom": 61}, {"atoms": "Sc6–O13", "group": "OH", "length_ang": 2.006, "bond_order": 0.62, "charge": -0.89, "hydrogen_bonds_accepted": 1, "angle_from_the_leaving_atom": 80}], "other_changing_bonds": [{"atoms": "N5–H26", "length_ang": 1.691, "bond_order": 0.15}, {"atoms": "O11–H26", "length_ang": 1.023, "bond_order": 0.66}]}, {"point": "the products' complex", "molecules": "ScH₉O₅F⁺ + ScH₈NO₄", "free_energy_at_25_C_kJ_per_mol": {"ωB97M-V": -183.5, "PBE0-D3(BJ)": -163.9, "r²SCAN-D4": -179.7, "LC-ωPBE-D3(BJ)": -175.3, "ωB97M-V in C-PCM": -216.1}, "energy_without_thermal_terms_by_ωB97M-V_kJ_per_mol": -253.5, "centre": "Sc6", "centre's_charge": 1.43, "centre's_neighbours": [{"atoms": "Sc6–N5", "group": "NH₃(Sc), which leaves", "length_ang": 6.161, "bond_order": 0, "charge": -0.81, "hydrogen_bonds_accepted": 0}, {"atoms": "Sc6–O8", "group": "OH₂", "length_ang": 2.165, "bond_order": 0.35, "charge": -0.75, "hydrogen_bonds_accepted": 0}, {"atoms": "Sc6–F9", "group": "F", "length_ang": 1.929, "bond_order": 0.66, "charge": -0.61, "hydrogen_bonds_accepted": 0}, {"atoms": "Sc6–O10", "group": "OH₂", "length_ang": 2.27, "bond_order": 0.28, "charge": -0.71, "hydrogen_bonds_accepted": 0}, {"atoms": "Sc6–O11", "group": "OH₂", "length_ang": 2.233, "bond_order": 0.31, "charge": -0.7, "hydrogen_bonds_accepted": 0}, {"atoms": "Sc6–O12", "group": "OH₂", "length_ang": 2.142, "bond_order": 0.4, "charge": -0.72, "hydrogen_bonds_accepted": 0}, {"atoms": "Sc6–O13", "group": "OH", "length_ang": 1.993, "bond_order": 0.67, "charge": -0.85, "hydrogen_bonds_accepted": 1}], "imaginary_modes_counted_as_real_per_cm": ["56i"]}], "barrier": {"at_25_C_kJ_per_mol": {"ωB97M-V": 57.7, "PBE0-D3(BJ)": 50.2, "r²SCAN-D4": 49.8, "LC-ωPBE-D3(BJ)": 55.1, "ωB97M-V in C-PCM": 59.6}, "range_over_the_methods_kJ_per_mol": 9.8, "that_range_as_percent_of_ωB97M-V's_barrier": 17, "by_ωB97M-V_it_runs": "from the reactants' complex to saddle 1", "its_parts_by_ωB97M-V_kJ_per_mol": {"energy_in_a_vacuum": 60.3, "the_continuum": -3.4, "zero_point_energy": -1.9, "thermal_enthalpy": -3.1, "minus_T_times_entropy": 5.7}, "the_same_rise_by_the_structures'_B3LYP-D4_kJ_per_mol": 54.4}, "rates": [{"celsius": 25, "barrier_by_ωB97M-V_kJ_per_mol": 57.7, "log10_of_the_rate_per_second_with_1_mol_per_L_of_etchant": {"ωB97M-V": 2.7, "PBE0-D3(BJ)": 4.0, "r²SCAN-D4": 4.1, "LC-ωPBE-D3(BJ)": 3.1, "ωB97M-V in C-PCM": 2.4}}, {"celsius": 80, "barrier_by_ωB97M-V_kJ_per_mol": 58.9, "log10_of_the_rate_per_second_with_1_mol_per_L_of_etchant": {"ωB97M-V": 4.1, "PBE0-D3(BJ)": 5.3, "r²SCAN-D4": 5.3, "LC-ωPBE-D3(BJ)": 4.5, "ωB97M-V in C-PCM": 3.9}}, {"celsius": 160, "barrier_by_ωB97M-V_kJ_per_mol": 61.0, "log10_of_the_rate_per_second_with_1_mol_per_L_of_etchant": {"ωB97M-V": 5.6, "PBE0-D3(BJ)": 6.5, "r²SCAN-D4": 6.6, "LC-ωPBE-D3(BJ)": 5.9, "ωB97M-V in C-PCM": 5.4}}], "net_reaction": {"about": "That bond's reaction with the neutral reagent, between separate molecules in the continuum with no explicit water, each at 1 mol/L but for water, which is pure. The form of [OH][Sc]([OH])(<-[OH2])[NH][Sc]([OH])(<-[OH2])[F] that is used has NH₂(Sc)(Sc) and OH(Sc) in place of the named form's NH(Sc)(Sc) and OH₂(Sc), since none was found that is clearly lower by ωB97M-V. The form of [NH2][Sc]([OH])([OH])<-[OH2] that is used has NH₃(Sc) and OH(Sc) in place of the named form's NH₂(Sc) and OH₂(Sc), since none was found that is clearly lower by ωB97M-V. Against eight measured equilibria, ωB97M-V's net reactions are 28 kJ/mol (109%) too favourable for the four in which HF replaces a borate's OH, and 6 (47%) off on average for the rest.", "smiles": "O + [OH][Sc]([OH])(<-[OH2])[NH][Sc]([OH])(<-[OH2])[F] >> [NH2][Sc]([OH])([OH])<-[OH2] + [OH][Sc]([OH])(<-[OH2])[F]", "free_energy_at_25_C_kJ_per_mol": {"ωB97M-V": -49.1, "PBE0-D3(BJ)": -41.5, "r²SCAN-D4": -46.7, "LC-ωPBE-D3(BJ)": -46.0, "CCSD(T)": -46.9, "ωB97M-V in C-PCM": -46.1}, "energy_without_thermal_terms_by_ωB97M-V_kJ_per_mol": -22.8}, "starts_in_the_search": 11304, "series": ["M(OH)F(H₂O)–NHM(OH)₂(H₂O), in which what changes is the element M", "Sc(OH)F(H₂O)–NHSc(OH)₂(H₂O) with each etchant"], "structures_ang": {"the separate cluster": ["O 1.327 1.526 -0.744", "Sc -0.676 1.460 -0.039", "O -0.676 1.663 1.877", "O -1.820 2.627 -1.067", "N -1.142 -0.612 -0.414", "Sc 0.516 -1.972 -0.096", "O 0.380 -2.625 1.726", "O 2.148 -0.828 -0.343", "F 0.435 -3.358 -1.425", "H 1.531 1.845 -1.637", "H -1.062 2.280 2.512", "H -2.360 3.394 -0.833", "H -1.482 -0.716 -1.378", "H -1.925 -0.901 0.185", "H 0.114 -3.496 2.053", "H 1.775 0.596 -0.621", "H 2.917 -0.884 0.242"], "the reactants' complex": ["O -1.574 1.625 -2.587", "Sc -1.326 0.201 -1.240", "O -1.765 1.230 0.444", "O -1.325 -1.779 -0.234", "N 0.834 0.337 -0.832", "Sc 1.707 -0.105 1.125", "O -0.914 -1.178 -3.021", "O -3.489 -0.447 -1.519", "F 3.479 -0.684 0.597", "O 0.093 0.978 2.136", "O 2.466 -0.183 3.277", "O 2.633 1.990 1.139", "O 0.756 -1.870 1.248", "H -1.554 1.508 -3.547", "H 0.276 1.815 2.589", "H -1.448 -2.590 -0.748", "H -0.502 -1.920 0.360", "H 1.290 -0.296 -1.498", "H -0.570 -0.774 -3.833", "H -3.910 -0.976 -0.823", "H -4.138 0.229 -1.769", "H -0.718 1.136 1.510", "H 1.137 1.273 -1.118", "H 1.807 -0.259 3.986", "H -0.393 -1.985 -2.887", "H 3.164 -0.819 3.497", "H -2.664 1.352 0.779", "H 2.052 2.759 1.026", "H 1.195 -2.723 1.373", "H 3.400 2.155 0.568"], "saddle 1": ["O -1.951 -0.539 0.212", "Sc -0.622 -0.210 -1.540", "O 0.399 -2.012 -0.941", "O 0.444 0.108 -3.140", "N 0.380 1.163 -0.260", "Sc 1.121 -0.079 2.232", "O -2.214 1.216 -2.188", "O 1.050 -1.954 1.499", "F 1.945 -0.459 3.919", "O 1.407 2.112 2.756", "O 2.730 0.458 0.789", "O -2.072 -1.668 -2.520", "O -0.865 0.059 2.477", "H -1.584 -0.322 1.138", "H 1.162 -2.285 -1.472", "H -2.439 -1.372 0.285", "H 1.179 0.683 -3.389", "H 0.793 1.927 -0.804", "H -2.833 1.556 -1.521", "H 1.753 -2.589 1.699", "H -1.730 -2.539 -2.779", "H 1.019 2.422 3.591", "H -0.233 1.635 0.412", "H 3.145 -0.303 0.351", "H -1.955 1.979 -2.729", "H 1.960 0.759 0.187", "H 0.694 -2.037 0.054", "H -2.612 -1.361 -3.266", "H -1.263 0.859 2.848", "H 1.192 2.793 2.098"], "the products' complex": ["O 1.519 0.769 1.659", "Sc 1.183 2.048 0.145", "O 2.505 3.405 -0.386", "O -0.626 1.827 -0.726", "N 0.204 3.567 1.584", "Sc -0.485 -2.279 -0.234", "O 2.039 0.601 -1.254", "O -1.370 -0.550 -1.191", "F -0.205 -4.071 0.423", "O -2.570 -2.486 0.638", "O -1.290 -3.258 -2.072", "O -0.055 -1.218 1.577", "O 1.321 -1.835 -0.953", "H 2.395 0.544 2.002", "H 2.396 4.365 -0.350", "H -1.098 0.432 -1.001", "H -1.372 2.420 -0.559", "H 0.869 3.922 2.277", "H 2.060 0.806 -2.201", "H -0.169 4.386 1.097", "H -2.276 -0.546 -1.532", "H -3.084 -1.689 0.847", "H -0.575 3.164 2.111", "H -1.023 -4.167 -2.281", "H 1.767 -0.384 -1.164", "H -1.285 -2.774 -2.914", "H -2.717 -3.098 1.377", "H -0.750 -1.074 2.237", "H 2.087 -2.403 -0.790", "H 0.604 -0.422 1.636"]}, "run_times": ["search by a learned potential (OrbMol-v2) plus a model of solvation (30 atoms): 781 s on 32 vCPUs (AMD EPYC).", "convergence of saddles, with the descents to their ends, by B3LYP-D4 in C-PCM water, in PySCF, 2 runs (30 atoms): 882 to 1,176 s each on 16 vCPUs (AMD EPYC).", "relaxation of the lowest candidates by B3LYP-D4 in C-PCM water, in PySCF, 3 runs (30 atoms): 613 to 863 s each on 16 vCPUs (AMD EPYC, Intel Xeon).", "search by a learned potential (OrbMol-v2) plus a model of solvation, 10 runs (11 to 30 atoms): 44 to 1,606 s each on 16 vCPUs (AMD EPYC, Intel Xeon).", "vibrations by B3LYP-D4 in C-PCM water, in PySCF, 3 runs (30 atoms): 1,076 to 1,324 s each on 32 vCPUs (AMD EPYC, Intel Xeon).", "def2-TZVPD single points in PySCF, in four functionals in SMD water, and in ωB97M-V also in C-PCM and a vacuum, 5 runs (30 atoms): 995 to 1,568 s each on 8 vCPUs (AMD EPYC, Intel Xeon).", "relaxation of the lowest candidates by B3LYP-D4 in C-PCM water, in PySCF (17 atoms): 390 s on 8 vCPUs (AMD EPYC).", "vibrations by B3LYP-D4 in C-PCM water, in PySCF (17 atoms): 359 s on 16 vCPUs (AMD EPYC).", "relaxation of the lowest candidates by B3LYP-D4 in C-PCM water, in PySCF, 4 runs (3 to 13 atoms): 17 to 139 s each on 4 vCPUs (AMD EPYC).", "vibrations by B3LYP-D4 in C-PCM water, in PySCF, 4 runs (3 to 13 atoms): 7 to 174 s each on 4 vCPUs (AMD EPYC, Intel Xeon).", "search by a learned potential (OrbMol-v2) plus a model of solvation, 2 runs (3 to 9 atoms): 10 to 259 s each on 4 vCPUs (AMD EPYC).", "def2-TZVPD single points in PySCF, in four functionals in SMD water, and in ωB97M-V also in C-PCM and a vacuum, 5 runs (3 to 17 atoms): 18 to 539 s each on 4 vCPUs (AMD EPYC)."]}